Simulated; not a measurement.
{"material": "amorphous Pr₀.₆Al₀.₄O₁.₅ on Si", "family": "amorphous insulators on silicon, germanium and other cubic channels", "design": {"channel": "Si", "host": "Pr", "guest": "Al", "share": 0.4, "nitrogen": 0}, "what": "one cell of amorphous Pr₀.₆Al₀.₄O₁.₅", "formula": "Al16Pr24O60", "method": "Quenched from the melt with the learned potential PET-MAD, which also gave the vibrations, and relaxed with its cell in r²SCAN (our DFT code). The gap with vibrations is from one snapshot, so its difference from the gap at rest is noisy. A gap is at Γ. It passes over one filled level for every 20 anions, and up to as many empty ones that are spread over fewer than ten atoms. The optical permittivity is from r²SCAN in VASP.", "check_against_measurements": {"summary": "This method failed its check, against internal photoemission from one group on 12 channels and photoemission from seven groups on silicon. Between channels, a change in the insulator's conduction edge over the channel's valence edge was 0.68 eV off (root mean square), where 0.5 was allowed and predicting no change gives 0.70. A change of insulator was 0.69 eV off for electrons, against 0.64, and 0.87 for holes, against 0.92. Without silica, both were about twice as far off as predicting no change. Against internal photoemission, the conduction edges of insulators other than silica lay 0.5 eV too low on silicon, on average, and 0.5 eV too high on germanium. Barriers for holes were 0.7 eV too high on average, and Al₂O₃'s and HfO₂'s on silicon 0.9 to 2.3 eV too high. Nine of the alloy channels weren't compared, SiGe among them. The channel's gap, which the barrier for electrons subtracts, is unchecked, as are the density, the permittivity and the bonds.", "properties": {}}, "known_limit": "Where our DFT code holds a lanthanide's 4f shell in the core, it uses pslibrary's PAW files with an added f projector. That projector was set by agreement with VASP, so a repeat in VASP isn't wholly independent.", "caveats": ["The learned potential treated Pr as La. DFT has Pr with its 4f shell in the core, so the edges leave out any 4f levels.", "By our own rule, a cell is partly crystallised if its cations' strongest Bragg peak is over half a perfect crystal's. Glassy ones have 0.15 to 0.4 of it, and some lie between.", "The hybrid's gaps of these glasses can miss those of real films by about 2 eV either way. Silica's is 9.9 eV against a measured 8.9 (Afanas'ev and Stesmans, 2000)."], "quench_ps": 13.8, "partly_crystallised": false, "density_g_cm3": 5.119, "optical_permittivity_zz": 3.487, "gap_ev": {"r2scan": 3.918, "hse06": 4.892, "dielectric_dependent_pbe0": 5.955, "dielectric_dependent_pbe0_with_vibrations": 5.714}, "cations": {"Al": {"anions_around": 4.125, "median_bond_angstrom": 1.771}, "Pr": {"anions_around": 6.667, "median_bond_angstrom": 2.465}}, "largest_force_left_ev_angstrom": 0.033, "structure_from_learned_potential": {"lattice_angstrom": [[11.655, 0.0, 0.0], [0.0, 11.655, 0.0], [0.0, 0.0, 11.655]], "sites_fractional": [["Pr", 0.0649, 0.2182, 0.1691], ["Pr", 0.4694, 0.4338, 0.8323], ["O", 0.0476, 0.8543, 0.8815], ["Al", 0.1006, 0.3191, 0.5943], ["Al", 0.9389, 0.5009, 0.4565], ["O", 0.6348, 0.5281, 0.2259], ["Pr", 0.6123, 0.7303, 0.8332], ["Al", 0.9329, 0.1625, 0.7019], ["O", 0.0014, 0.0749, 0.8024], ["O", 0.5716, 0.552, 0.9541], ["Pr", 0.5122, 0.6531, 0.1243], ["O", 0.9702, 0.1278, 0.558], ["Pr", 0.8217, 0.4495, 0.7328], ["Al", 0.6708, 0.0249, 0.7313], ["O", 0.3259, 0.0047, 0.8927], ["O", 0.2007, 0.4255, 0.6311], ["O", 0.7839, 0.1321, 0.6905], ["Pr", 0.3196, 0.4284, 0.4476], ["O", 0.926, 0.8515, 0.4339], ["O", 0.4107, 0.4629, 0.22], ["Al", 0.7381, 0.8593, 0.107], ["Pr", 0.3747, 0.0582, 0.7103], ["Pr", 0.2547, 0.7865, 0.9418], ["O", 0.8457, 0.3337, 0.1736], ["O", 0.5355, 0.4009, 0.4257], ["O", 0.2005, 0.9479, 0.685], ["O", 0.3191, 0.4306, 0.9595], ["O", 0.914, 0.1235, 0.0845], ["Pr", 0.3871, 0.2782, 0.1085], ["O", 0.6576, 0.7907, 0.2156], ["Pr", 0.3278, 0.7334, 0.6137], ["O", 0.9945, 0.5828, 0.7674], ["Al", 0.5753, 0.8751, 0.6023], ["O", 0.0643, 0.4162, 0.1456], ["Al", 0.6128, 0.8795, 0.3331], ["Pr", 0.6025, 0.5821, 0.5185], ["Pr", 0.7593, 0.1547, 0.2262], ["Pr", 0.1641, 0.4992, 0.8227], ["O", 0.996, 0.359, 0.4798], ["Al", 0.1311, 0.6667, 0.3964], ["O", 0.5326, 0.9479, 0.7684], ["O", 0.4654, 0.9117, 0.3234], ["Pr", 0.7002, 0.4137, 0.0568], ["Pr", 0.091, 0.9628, 0.4969], ["Al", 0.4124, 0.9979, 0.434], ["Pr", 0.6049, 0.2469, 0.5477], ["O", 0.7424, 0.3305, 0.8683], ["O", 0.6159, 0.45, 0.6652], ["O", 0.9947, 0.3028, 0.7067], ["O", 0.9819, 0.8961, 0.6505], ["O", 0.6082, 0.0379, 0.5835], ["O", 0.2103, 0.1888, 0.037], ["O", 0.5381, 0.2884, 0.9599], ["O", 0.7839, 0.6399, 0.7891], ["O", 0.4022, 0.076, 0.1022], ["O", 0.7249, 0.8838, 0.6828], ["O", 0.701, 0.9994, 0.3389], ["Pr", 0.7995, 0.9931, 0.5082], ["Al", 0.2714, 0.0545, 0.0254], ["O", 0.8193, 0.5373, 0.5426], ["O", 0.1995, 0.9365, 0.0841], ["Pr", 0.5295, 0.983, 0.9841], ["O", 0.9688, 0.1414, 0.3296], ["O", 0.5893, 0.2929, 0.2012], ["O", 0.8858, 0.834, 0.119], ["O", 0.532, 0.7325, 0.6498], ["Pr", 0.8913, 0.7304, 0.2853], ["Pr", 0.2159, 0.5385, 0.1475], ["O", 0.3198, 0.7114, 0.1341], ["O", 0.4051, 0.5852, 0.5186], ["O", 0.4738, 0.7929, 0.9773], ["O", 0.8638, 0.5557, 0.0792], ["O", 0.1287, 0.6302, 0.9818], ["O", 0.2099, 0.5483, 0.3537], ["O", 0.4218, 0.9164, 0.5608], ["O", 0.7005, 0.0036, 0.0994], ["O", 0.7293, 0.8233, 0.961], ["O", 0.6406, 0.8161, 0.4684], ["Al", 0.633, 0.2278, 0.8555], ["Pr", 0.9337, 0.69, 0.9494], ["O", 0.7767, 0.221, 0.4445], ["O", 0.9141, 0.526, 0.3126], ["O", 0.1933, 0.2146, 0.53], ["O", 0.6792, 0.0847, 0.8758], ["Al", 0.2759, 0.1719, 0.4119], ["O", 0.2631, 0.0209, 0.3889], ["Al", 0.9272, 0.2235, 0.446], ["Al", 0.9254, 0.46, 0.1792], ["Pr", 0.9021, 0.7195, 0.6368], ["Al", 0.0694, 0.9444, 0.7637], ["O", 0.2628, 0.2631, 0.2964], ["O", 0.2965, 0.6469, 0.7912], ["O", 0.5309, 0.2243, 0.7397], ["O", 0.0239, 0.6221, 0.4913], ["Al", 0.5476, 0.4171, 0.2764], ["O", 0.4205, 0.1484, 0.4673], ["O", 0.0901, 0.7228, 0.2609], ["Pr", 0.2572, 0.8569, 0.248], ["Pr", 0.8771, 0.005, 0.9552], ["O", 0.2033, 0.7861, 0.4549]]}, "structure_after_r2scan": {"lattice_angstrom": [[11.363, 0.242, -0.022], [0.242, 11.483, 0.008], [-0.022, 0.008, 11.871]], "sites_fractional": [["Pr", 0.0572, 0.2322, 0.1748], ["Pr", 0.4864, 0.4199, 0.8336], ["O", 0.0411, 0.8497, 0.876], ["Al", 0.0947, 0.321, 0.596], ["Al", 0.9342, 0.5156, 0.4564], ["O", 0.6348, 0.52, 0.229], ["Pr", 0.6012, 0.7302, 0.835], ["Al", 0.9241, 0.1642, 0.7014], ["O", 0.9909, 0.0733, 0.8023], ["O", 0.574, 0.5476, 0.956], ["Pr", 0.5169, 0.6496, 0.1214], ["O", 0.9654, 0.1317, 0.5603], ["Pr", 0.8201, 0.4501, 0.7321], ["Al", 0.671, 0.0173, 0.7262], ["O", 0.3201, 0.0145, 0.8926], ["O", 0.2003, 0.4202, 0.6357], ["O", 0.7707, 0.1414, 0.6832], ["Pr", 0.3152, 0.4244, 0.4603], ["O", 0.9516, 0.8768, 0.4228], ["O", 0.4091, 0.4645, 0.2016], ["Al", 0.7355, 0.856, 0.1004], ["Pr", 0.3743, 0.0579, 0.7115], ["Pr", 0.2514, 0.7882, 0.9505], ["O", 0.8469, 0.336, 0.1924], ["O", 0.5283, 0.3967, 0.4193], ["O", 0.2015, 0.9433, 0.6882], ["O", 0.324, 0.4112, 0.9426], ["O", 0.909, 0.1299, 0.0911], ["Pr", 0.3842, 0.2785, 0.0999], ["O", 0.6615, 0.7827, 0.2086], ["Pr", 0.3304, 0.7404, 0.6178], ["O", 0.9937, 0.5814, 0.7711], ["Al", 0.584, 0.865, 0.5911], ["O", 0.057, 0.4313, 0.1607], ["Al", 0.6208, 0.8698, 0.329], ["Pr", 0.6015, 0.5758, 0.5103], ["Pr", 0.7603, 0.1474, 0.2296], ["Pr", 0.1775, 0.5066, 0.8248], ["O", 0.9879, 0.3667, 0.4819], ["Al", 0.1343, 0.6765, 0.4022], ["O", 0.5354, 0.9453, 0.7716], ["O", 0.4716, 0.9136, 0.3256], ["Pr", 0.7013, 0.3997, 0.0586], ["Pr", 0.1039, 0.9736, 0.5019], ["Al", 0.4179, 0.9996, 0.4365], ["Pr", 0.603, 0.245, 0.55], ["O", 0.7372, 0.3313, 0.8649], ["O", 0.6178, 0.4337, 0.6538], ["O", 0.9866, 0.304, 0.7049], ["O", 0.9786, 0.8985, 0.6448], ["O", 0.6082, 0.0288, 0.5776], ["O", 0.2009, 0.1982, 0.0412], ["O", 0.547, 0.2644, 0.9624], ["O", 0.7786, 0.6363, 0.7975], ["O", 0.3952, 0.0709, 0.1037], ["O", 0.731, 0.8752, 0.6737], ["O", 0.726, 0.9753, 0.3326], ["Pr", 0.8081, 0.9959, 0.5096], ["Al", 0.2627, 0.0595, 0.0249], ["O", 0.8162, 0.5478, 0.5494], ["O", 0.1874, 0.943, 0.0816], ["Pr", 0.5289, 0.9908, 0.9783], ["O", 0.9853, 0.144, 0.3365], ["O", 0.5891, 0.2845, 0.1981], ["O", 0.8895, 0.8335, 0.1098], ["O", 0.5401, 0.7268, 0.6463], ["Pr", 0.8967, 0.7573, 0.2883], ["Pr", 0.2107, 0.5504, 0.1643], ["O", 0.3228, 0.7172, 0.1362], ["O", 0.3989, 0.5853, 0.5215], ["O", 0.4723, 0.7996, 0.9791], ["O", 0.8487, 0.5475, 0.0737], ["O", 0.1301, 0.6285, 0.9861], ["O", 0.2044, 0.5467, 0.3623], ["O", 0.4237, 0.9148, 0.5602], ["O", 0.6955, 0.0036, 0.0985], ["O", 0.7287, 0.8214, 0.957], ["O", 0.6473, 0.7988, 0.4609], ["Al", 0.6445, 0.2143, 0.8518], ["Pr", 0.9249, 0.6804, 0.9493], ["O", 0.7729, 0.2113, 0.4388], ["O", 0.8988, 0.5492, 0.3171], ["O", 0.1884, 0.2141, 0.5266], ["O", 0.6973, 0.0692, 0.8696], ["Al", 0.274, 0.1768, 0.407], ["O", 0.2673, 0.0252, 0.3845], ["Al", 0.9267, 0.2271, 0.4448], ["Al", 0.9111, 0.4716, 0.1903], ["Pr", 0.8986, 0.7191, 0.6485], ["Al", 0.0634, 0.9403, 0.76], ["O", 0.2636, 0.2728, 0.2963], ["O", 0.3044, 0.6547, 0.7946], ["O", 0.5308, 0.2124, 0.7435], ["O", 0.0202, 0.6356, 0.4922], ["Al", 0.5428, 0.4116, 0.2722], ["O", 0.4206, 0.1526, 0.471], ["O", 0.0997, 0.728, 0.263], ["Pr", 0.2597, 0.8683, 0.2461], ["Pr", 0.8856, 0.9991, 0.9637], ["O", 0.2134, 0.792, 0.4546]]}, "run_times": ["r²SCAN and HSE06 on the channel's crystal in our DFT code (8 atoms): 26 s on 16 vCPUs (Intel Xeon).", "melt, quench and vibrations of the glass with PET-MAD, 6 runs (100 atoms): 1,958 to 5,308 s each on 4 vCPUs (AMD EPYC).", "r²SCAN relaxation of the glass in our DFT code, 6 runs (100 atoms): 185 to 759 s each on 16 vCPUs (AMD EPYC, Intel Xeon).", "levels of the glass in our DFT code, once with HSE06 and twice with dielectric-dependent PBE0, 6 runs (100 atoms): 222 to 476 s each on 16 vCPUs (AMD EPYC, Intel Xeon).", "melt and quench of the insulator on the channel with PET-MAD, 10 runs (219 atoms): 736 to 1,455 s each on 16 vCPUs (AMD EPYC, Intel Xeon).", "r²SCAN relaxation of the stack in our DFT code, 10 runs (219 atoms): 156 to 563 s each on 16 vCPUs (AMD EPYC, Intel Xeon)."]}